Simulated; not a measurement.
{"formula": "Li2NpCl6", "space_group": "P4_2/mnm", "property": "Mössbauer parameters", "of": {"nucleus": "237Np"}, "method": {"name": "r²SCAN", "program": "dft", "known_error": "In our tests its isomer shifts missed 6 measured ones by 6 mm/s on average, of a range of 92."}, "notes": ["The parameters are for atoms at rest. They are calculated with harder PAW data than usual. Velocities are for the γ ray of 59.54 keV. They are calculated without the U, on the structure and in the magnetic order that r²SCAN+U gave. The coupling is eQVzz, for the ground level's tabulated quadrupole moment Q of +3886 mb (Stone, IAEA, INDC(NDS)-0833, 2021).", "The isomer shift is against NpAl₂, from the density at the nucleus by a straight line that is fitted to the measured shifts of 6 sites. So few sites, of which only one is in a metal, make the known error itself unsure. The one of Np(VI) was missed by 16 mm/s when it was left out of the fit. We haven't compared this nucleus's calculated couplings with measured ones.", "Spin–orbit coupling is left out, which can move the gradients at and beside Np. In our tests it moved some heavy elements' by next to nothing, and Bi's in Bi₂Se₃ by over half.", "The gradients are those of the magnetic state, whose order, uneven filling of the orbitals or slight distortion can give a site a gradient or an asymmetry that the structure's symmetry forbids.", "The remaining notes are on the crystal's structure and ground state.", "The ground state's moments on neptunium are the spins alone, without the orbital moments that spin–orbit coupling brings. The real moments on neptunium, and their order, may be quite different, or they may vanish.", "r²SCAN+U can choose the wrong magnetic order, or give one to a crystal that really has none."], "caution": "The crystal's structure or ground state is in some doubt; see the notes after the results.", "values": {"sites": {"Np": {"isomer_shift_mm_per_s": -4, "quadrupole_coupling_mm_per_s": null}}}, "structure": {"cell": {"a": 6.169, "c": 11.502}, "sites": [["Li", "4e", 0, 0, 0.3336], ["Np", "2a", 0, 0, 0], ["Cl", "4f", 0.3017, 0.3017, 0], ["Cl", "8j", 0.2997, 0.2997, 0.331]], "relaxed_in": "r²SCAN+U (U = 1 eV on Np)", "starting_structure": "a calculated one from the Alexandria database"}, "ground_state": {"method": "r²SCAN+U", "program": "dft", "energy_above_hull_meV_per_atom": 0, "magnetic_order": "antiferromagnetic", "kind_of_order_is_decided_in_this_method": false}, "notes_on_the_results": {"notes": ["At Np the calculation gives a quadrupole coupling eQVzz of −21.25 mm/s, from Vzz = −10.9 along c and η = 0.70, with Vzz in 10²¹ V/m².", "No quadrupole coupling is given as a value, since the f shell may be partly filled, and this calculation can't be relied on for which of its orbitals are filled.", "No hyperfine field is given, since at Np it usually comes mostly from the 5f electrons' orbital moment, which needs spin–orbit coupling.", "The remaining notes are on the crystal's structure and ground state.", "The magnetic order is undecided, since the lowest states are too close to rank with confidence.", "The gap depends on the order: in r²SCAN+U and on the same k-points, another state, with a net moment of 3.0 μB per formula unit, has a gap that is 0.07 eV narrower.", "The electrons with a U may settle in several states, and this is the lowest that a search found in this cell."]}, "run_times": {"this_property": ["r²SCAN single point, 2 runs (36 atoms, spin-polarised): 35 s (12 k-points) and 2.9 min (54 k-points) on 16 vCPUs.", "r²SCAN single point with electric field gradients (36 atoms, 54 k-points, spin-polarised, 800 eV cutoff): 6.5 min on 16 vCPUs (Intel Xeon).", "Together these used 2.7 vCPU-hours."]}}